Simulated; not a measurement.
{"title": "The residual resistivity of PtSi (MnP type) with O between the sites, 12.0 for each 100 of all its sites", "composition, at.%": {"Si": 44.6, "Pt": 44.6, "O": 10.7}, "the perfect crystal": "PtSi (MnP type), Pnma (62)", "series": ["The residual resistivity of PtSi (MnP type) with O between the sites", "The residual resistivity of PtSi (MnP type) with defects, about 12 for each 100 of all the crystal's sites", "The residual resistivity of conductors with O between the sites, about 12 for each 100 of all the crystal's sites"], "method": "The Kubo–Greenwood formula, summed by our own script on the levels and velocities of plane-wave PAW DFT in VASP 6.6.1, in r²SCAN, PBEsol and LDA, all on structures that PBEsol relaxed at 520 eV on 2×2×2 k-points. Each method has one self-consistent run on each cell, on 8 other inequivalent k-points, at 400 eV, with a Gaussian smearing of 0.1 eV and the PBE PAW datasets O, Si and Pt. The runs have no spin, and no moments were tried. A periodic cell conducts perfectly by itself, so each one's conductivity, as a mean over directions, was summed with an added scattering rate η of 0.1 to 0.5 eV (a Lorentzian's half width), and fitted to 1/(ρ + aη) + cη. The result is the cells' mean ρ, and the extrapolation is our own. The atoms are at rest, so it leaves out phonons, as well as grain boundaries, surfaces, spin–orbit coupling and localisation beyond the cell.", "structures found by": "Three supercells of different shapes each had 100 Si and 100 Pt sites. In each, 24 O atoms were put at random, but at least 2.45 Å apart, on images of one place. That place is the lowest that the learned potential PET-MAD found for a lone one, by relaxing it from 8 holes and points between neighbours. Each cell was shaken and relaxed on PET-MAD, and PBEsol then relaxed its atoms and its cell. The disorder is frozen in, and wasn't annealed. We didn't calculate whether the crystal would hold so much, or would hold it in this form, so a real film may instead have other defects, clusters or a second phase.", "our tests": "We compared about 680 of our results with about 3 defects for each 100 sites, in PBEsol, with the dilute limit by another method and program, which they needn't match exactly. In hosts with ample carriers, about 530 defects with no spin gave a median of 0.99 times that limit, with four fifths between 0.78 and 1.22 times, and all between 0.3 and 2.5. Another 70 weak scatterers, whose limit is under 5 µΩ·cm, gave 0.8 to 2.3 times, and 34 that were run with spin 0.2 to 1.9. In semimetals and other hosts with few carriers, 46 gave 0.1 to 3.3 times. That leaves out the cases that we call unresolved and ten whose guests lay in another place, and no larger amount was compared. The functionals share these errors, so their spread is no bound on them.", "lab check": "This method narrowly passed its lab check on crystals. r²SCAN (or PBEsol, for three with moments) was off by a factor of 1.32 on average, where our limit for passing is 1.35, against the measured residual resistivities of 21 crystals with 2 to 26% of vacancies or solutes. It gave 0.6 to 1.3 times the measured value, but 3.5 times for one nitride whose perfect crystal is unstable. It put in the right order all ten pairs that differ only in amount, and whose measured values differ by over 20%. None had interstitials or exchanged atoms, and none was of NiAl, TiN, Ru, Mo, Rh or Ir.", "doubts": ["Some of these results are doubtful; see the notes after them."], "results": {"r²SCAN": {"the residual resistivity, in µΩ·cm": 284, "the same from each cell alone, µΩ·cm": [292, 268, 293], "the same from η of 0.2 to 0.6 eV, µΩ·cm": 286, "the same for the perfect crystal, which should give zero, µΩ·cm": 2.2, "states at the Fermi level, per eV and atom": 0.23, "the perfect crystal's states there": 0.27}, "PBEsol": {"the residual resistivity, in µΩ·cm": 270, "the same from each cell alone, µΩ·cm": [276, 257, 276], "the same from η of 0.2 to 0.6 eV, µΩ·cm": 272, "the same for the perfect crystal, which should give zero, µΩ·cm": 2.8, "states at the Fermi level, per eV and atom": 0.25, "the perfect crystal's states there": 0.29}, "LDA": {"the residual resistivity, in µΩ·cm": 267, "the same from each cell alone, µΩ·cm": [273, 255, 273], "the same from η of 0.2 to 0.6 eV, µΩ·cm": 269, "the same for the perfect crystal, which should give zero, µΩ·cm": 2.9, "states at the Fermi level, per eV and atom": 0.25, "the perfect crystal's states there": 0.28}}, "the methods' range, as % of their mean": 6, "the resistivity over the number of defects for each 100 of all the sites, µΩ·cm": {"r²SCAN": 24, "PBEsol": 22, "LDA": 22}, "each element's rough share of the states at the Fermi level within the atoms' spheres, in r²SCAN, %": {"Si": 20, "Pt": 75, "O": 4}, "the relaxed cells, in PBEsol": {"density, g/cm³": 11.4, "the perfect crystal's density, g/cm³": 12.4, "swelling over the perfect crystal with as many sites, % by volume (unsure by 0.5 points or more)": 10.7, "a guest's mean number of host atoms within 1.25 times its distance from the second nearest": {"Si": 2.1, "Pt": 0.2}, "the largest principal strain of any cell against the perfect crystal, at equal volumes, % (unsure by up to 2 points)": 6.5, "rms move of the atoms from their sites, Å": 0.64, "shortest and typical distance from an atom of the first element to the nearest of the second, Å": {"O–O": [2.49, 3.63], "O–Pt": [2.04, 2.32], "O–Si": [1.63, 1.68], "Pt–Pt": [2.54, 2.79], "Pt–Si": [2.24, 2.37], "Si–Si": [2.43, 2.81]}}, "the first cell": {"vectors, Å": [[5.662, 3.767, -12.73], [11.148, 7.293, 6.204], [5.675, -14.807, 0.086]], "atoms, Å": [["O", 11.41, -7.44, -9.15], ["O", 2.57, -3.44, 0.3], ["O", 13.94, -1.6, -0.47], ["O", 5.62, -11.13, -2.3], ["O", 3.67, 1.75, -0.17], ["O", 10.82, -2.11, 3.14], ["O", 19.82, -5.32, -6.05], ["O", 8.45, -5.81, 0.04], ["O", 11.36, 1.74, -2.48], ["O", 19.53, -2.72, -6.02], ["O", 11.28, -1.19, -9.49], ["O", 11.02, 2.06, 2.58], ["O", 16.83, -4.12, -2.71], ["O", 13.76, -5.75, -7.17], ["O", 14.69, -7.36, -0.42], ["O", 13.93, -0.22, -6.01], ["O", 17.02, 0.0, -3.15], ["O", 5.61, 1.96, 2.2], ["O", 11.63, 1.28, -8.67], ["O", 8.85, 3.27, -6.47], ["O", 5.54, 1.85, -2.36], ["O", 8.2, 1.74, 0.78], ["O", 16.38, -7.07, -2.78], ["O", 16.56, 4.37, -3.88], ["Si", 6.78, 4.46, -8.72], ["Si", 15.96, -7.83, -9.82], ["Si", 9.65, 4.77, -6.5], ["Si", 8.06, -12.58, 1.0], ["Si", 12.18, -6.04, -9.69], ["Si", 10.36, -8.19, 2.65], ["Si", 14.94, -6.82, -6.59], ["Si", 7.42, -8.46, 0.29], ["Si", 12.26, -2.56, -9.51], ["Si", 10.21, -4.84, 2.32], ["Si", 15.02, -2.94, -7.19], ["Si", 7.05, -4.87, 0.37], ["Si", 6.74, -2.92, -2.84], ["Si", 9.82, -1.08, -3.66], ["Si", 9.17, -2.91, -0.8], ["Si", 7.5, -0.96, -5.85], ["Si", 13.26, 1.13, -8.95], ["Si", 10.25, -0.62, 2.66], ["Si", 15.0, 0.49, -7.14], ["Si", 7.33, -1.31, 0.43], ["Si", 6.59, 0.59, -2.75], ["Si", 10.34, 2.45, -3.65], ["Si", 9.36, 1.14, -0.32], ["Si", 7.48, 2.79, -5.54], ["Si", 12.46, 5.17, -9.45], ["Si", 10.17, 3.44, 2.88], ["Si", 15.01, 5.07, -7.52], ["Si", 7.58, 3.2, 0.28], ["Si", 12.37, -10.19, -2.66], ["Si", 10.22, 6.15, -3.01], ["Si", 9.54, 4.73, -0.64], ["Si", 13.13, -8.25, -5.66], ["Si", 12.41, -9.79, 3.64], ["Si", 10.52, 6.78, 2.65], ["Si", 14.83, 9.01, -7.55], ["Si", 13.33, -7.98, 0.51], ["Si", 12.27, -6.59, -2.72], ["Si", 15.59, -4.49, -3.82], ["Si", 15.15, -5.74, -0.33], ["Si", 12.58, -4.91, -6.17], ["Si", 12.21, -6.32, 3.42], ["Si", 15.78, -4.39, 2.64], ["Si", 15.41, -6.29, 5.75], ["Si", 12.91, -4.57, 0.26], ["Si", 12.28, -2.79, -2.89], ["Si", 15.78, -0.44, -4.25], ["Si", 15.14, -2.75, -0.84], ["Si", 13.0, -1.53, -6.49], ["Si", 12.2, -2.79, 3.78], ["Si", 15.66, -1.07, 2.39], ["Si", 14.82, -2.94, 5.68], ["Si", 12.6, -1.47, 0.53], ["Si", 12.07, 0.25, -2.93], ["Si", 15.31, 3.23, -4.17], ["Si", 15.25, 0.75, -0.84], ["Si", 12.32, 2.52, -5.74], ["Si", 12.24, 1.08, 3.21], ["Si", 4.7, -4.77, -3.91], ["Si", 3.77, -6.54, -0.68], ["Si", 13.2, 2.5, 0.21], ["Si", 13.15, 4.51, -2.95], ["Si", 14.81, 6.6, -4.13], ["Si", 15.2, 4.44, -0.7], ["Si", 12.21, 6.84, -5.42], ["Si", 12.4, 4.67, 3.57], ["Si", 4.63, -1.09, -3.74], ["Si", 3.78, -3.01, -0.86], ["Si", 13.19, 6.34, 0.57], ["Si", 12.21, 7.92, -2.11], ["Si", 4.77, 2.71, -9.7], ["Si", 4.06, 0.81, -6.69], ["Si", 18.57, -4.25, -5.65], ["Si", 7.1, -13.72, -2.29], ["Si", 4.66, 2.57, -3.65], ["Si", 3.77, 0.07, -0.05], ["Si", 7.86, -12.05, -5.49], ["Si", 17.65, -2.67, -3.08], ["Si", 10.13, -8.27, -9.96], ["Si", 9.65, -10.27, -6.67], ["Si", 18.56, -1.14, -6.01], ["Si", 6.69, -9.94, -2.87], ["Si", 10.34, -8.45, -3.64], ["Si", 9.35, -10.06, -0.47], ["Si", 7.48, -8.36, -5.88], ["Si", 17.79, 1.45, -3.47], ["Si", 9.97, -4.58, -10.31], ["Si", 9.58, -6.78, -6.84], ["Si", 18.61, 2.73, -6.07], ["Si", 6.71, -6.47, -2.9], ["Si", 10.3, -4.71, -3.92], ["Si", 9.62, -6.45, -0.97], ["Si", 7.55, -4.87, -5.97], ["Si", 6.8, -2.88, -9.1], ["Si", 9.97, -0.81, -10.49], ["Si", 9.29, -3.09, -7.08], ["Si", 12.89, 2.4, 6.15], ["Si", 6.63, 0.7, -8.81], ["Si", 10.78, 2.72, -8.84], ["Si", 9.42, 0.48, -6.88], ["Si", 6.84, 2.64, -11.71], ["Pt", 5.34, -0.5, 1.59], ["Pt", 11.39, -8.7, -7.15], ["Pt", 8.34, 4.02, -10.48], ["Pt", 14.31, -8.74, -8.08], ["Pt", 11.38, -9.86, 1.41], ["Pt", 11.25, -4.24, -8.16], ["Pt", 8.55, -10.4, 1.8], ["Pt", 14.04, -4.6, -8.84], ["Pt", 11.38, -6.59, 0.99], ["Pt", 10.87, -1.37, -7.32], ["Pt", 8.48, -6.88, 1.82], ["Pt", 14.19, -1.22, -8.75], ["Pt", 11.09, -2.74, -4.99], ["Pt", 5.64, -1.22, -1.45], ["Pt", 8.38, -2.92, -4.79], ["Pt", 8.33, -0.57, -1.63], ["Pt", 11.02, -3.25, 0.72], ["Pt", 11.78, 4.31, -7.32], ["Pt", 8.3, -3.24, 1.53], ["Pt", 14.17, 2.71, -7.32], ["Pt", 11.01, 0.57, -5.14], ["Pt", 5.66, 3.52, -0.99], ["Pt", 8.37, 1.0, -4.27], ["Pt", 8.53, 2.97, -2.04], ["Pt", 11.42, 0.47, 0.83], ["Pt", 11.26, 7.15, -7.7], ["Pt", 7.93, -0.57, 2.59], ["Pt", 8.24, 3.11, 4.14], ["Pt", 11.24, 4.6, -4.47], ["Pt", 11.15, -8.38, -1.28], ["Pt", 8.48, 5.01, -4.37], ["Pt", 13.77, -8.48, -1.97], ["Pt", 11.29, 4.93, 1.39], ["Pt", 17.04, -4.21, -7.8], ["Pt", 8.48, 4.93, 1.62], ["Pt", 14.12, -7.89, 3.81], ["Pt", 16.7, -5.77, -5.46], ["Pt", 11.18, -4.81, -1.6], ["Pt", 13.97, -6.27, -4.34], ["Pt", 13.88, -4.47, -2.02], ["Pt", 17.06, -6.15, 1.69], ["Pt", 16.88, -0.87, -7.84], ["Pt", 14.06, -5.91, 1.87], ["Pt", 14.01, -4.78, 4.43], ["Pt", 16.57, -2.45, -5.3], ["Pt", 10.99, -1.37, -1.47], ["Pt", 13.78, -3.18, -4.92], ["Pt", 14.21, -0.84, -2.53], ["Pt", 16.71, -2.78, 1.04], ["Pt", 11.27, -0.14, 4.96], ["Pt", 13.79, -2.98, 2.06], ["Pt", 13.95, -1.14, 4.32], ["Pt", 16.44, 1.69, -5.55], ["Pt", 11.04, 2.88, -0.62], ["Pt", 13.82, 1.22, -4.29], ["Pt", 14.35, 2.68, -2.0], ["Pt", 5.72, -6.55, -5.25], ["Pt", 10.92, 3.71, 5.17], ["Pt", 14.11, 0.76, 1.65], ["Pt", 14.04, 2.47, 3.96], ["Pt", 16.47, 5.58, -5.71], ["Pt", 11.73, 5.54, -1.26], ["Pt", 13.83, 4.77, -5.39], ["Pt", 14.24, 6.41, -1.82], ["Pt", 5.65, -2.87, -5.08], ["Pt", 11.3, 6.65, 5.06], ["Pt", 14.04, 4.31, 1.69], ["Pt", 2.93, -1.01, -2.02], ["Pt", 16.65, 8.11, -4.66], ["Pt", 17.28, -5.01, -0.76], ["Pt", 13.41, 8.52, -4.0], ["Pt", 19.95, -4.89, -1.55], ["Pt", 5.73, 0.6, -5.07], ["Pt", 6.32, -12.19, -0.48], ["Pt", 2.99, 0.9, -4.27], ["Pt", 8.5, -11.61, -2.14], ["Pt", 11.3, -10.09, -11.04], ["Pt", 16.91, -1.2, -1.32], ["Pt", 19.82, -3.26, -3.72], ["Pt", 8.61, -8.59, -8.05], ["Pt", 11.36, -10.49, -4.85], ["Pt", 5.64, -8.17, -1.62], ["Pt", 8.53, -9.99, -4.45], ["Pt", 8.45, -8.29, -2.02], ["Pt", 5.55, -9.77, 0.85], ["Pt", 17.08, 2.68, -1.42], ["Pt", 19.73, 0.64, -4.74], ["Pt", 8.58, -5.14, -8.27], ["Pt", 11.24, -6.66, -5.09], ["Pt", 5.65, -4.78, -1.57], ["Pt", 8.48, -6.57, -4.51], ["Pt", 8.46, -4.55, -2.45], ["Pt", 5.64, -6.79, 0.86], ["Pt", 5.77, -1.13, -7.46], ["Pt", 8.51, -2.71, -11.05], ["Pt", 8.35, -1.17, -8.45], ["Pt", 5.51, -3.06, 0.7], ["Pt", 5.87, 2.58, -7.37], ["Pt", 8.42, 1.09, -10.47], ["Pt", 8.56, 2.23, -8.21]]}, "notes_on_the_results": {"doubts": ["Even with no defects, the shaken crystal's atoms ended 0.10 Å (rms) from the sites that another functional gave, so the host is unstable, or its structure depends on the functional. Its own distortion is in these values and in the perfect crystal's.", "In our other runs, in r²SCAN, this crystal distorted throughout a point defect's cell, so part of the value may come from the host's own distortion.", "In the relaxation up to 44% of a cell's atoms on sites moved by over 0.6 Å, so the lattice has partly rebuilt itself, and the name says only how it began.", "A cell changed its shape by 6%, which a film's surroundings might not allow.", "A relaxation stopped early, with forces of up to 0.28 eV/Å and pressures of up to 0.1 GPa."]}, "run_times": ["relaxations with the learned potential PET-MAD, and not DFT, 5 runs (57 to 224 atoms): 53 to 554 s each on 4 vCPUs (AMD EPYC, Intel Xeon).", "PBEsol relaxation, in VASP, 13 runs (200 to 224 atoms): 1,764 to 10,212 s each on 32 vCPUs (AMD EPYC, Intel Xeon).", "r²SCAN single point with optical matrix elements, in VASP, 6 runs (200 to 224 atoms): 1,473 to 5,129 s each on 32 vCPUs (AMD EPYC, Intel Xeon).", "PBEsol single point with optical matrix elements, in VASP, 6 runs (200 to 224 atoms): 897 to 3,738 s each on 32 vCPUs (AMD EPYC, Intel Xeon).", "LDA single point with optical matrix elements, in VASP, 6 runs (200 to 224 atoms): 1,403 to 4,477 s each on 32 vCPUs (AMD EPYC, Intel Xeon)."]}